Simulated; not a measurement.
{"formula": "CuWO4", "space_group": "P2/c", "property": "magnetic ground state among collinear orders", "method": {"name": "r²SCAN", "program": "dft", "known_error": "On insulators without a U in our tests, it told rightly whether a magnet has a net moment or is an antiferromagnet in 124 of 135, missed measured ordered moments by 0.4 μB on average, and gave an order to 9 of 22 that really have none."}, "notes": ["The moments are spins alone, and a site's is that within a sphere whose radius is about 0.4 of its atom's shortest bond.", "A label such as O1 counts that element's sites, in the structure's order.", "The values with spin–orbit coupling rest on a further run, with no atom moved and the spins started along c. All the others leave it out."], "caution": "Some of these results are doubtful; see the notes after them.", "values": {"magnetic_order": "antiferromagnetic", "kind_of_order_is_decided_in_this_method": true, "net_moment_μB_per_formula_unit": 0.0, "site_moments_μB": {"Cu": [0.68, -0.68], "O1": [0.06, -0.06], "O2": [0.05, -0.05]}, "with_spin_orbit": {"sizes_of_spin_moments_μB": {"Cu": 0.68}}, "without_it_on_the_same_k_points": {"sizes_of_spin_moments_μB": {"Cu": 0.68}}, "list_of_orders": [{"order": "the ground state's order (spins opposed in none of the Cu–Cu pairs at 3.11 Å, all at 4.49 Å and none at 4.68 Å)", "energy_meV_per_magnetic_atom": -14.8}, {"order": "spins opposed in none of the Cu–Cu pairs at 3.11 Å, none at 4.49 Å and all at 4.68 Å", "energy_meV_per_magnetic_atom": -13.6}, {"order": "spins opposed in all of the Cu–Cu pairs at 3.11 Å, all at 4.49 Å and none at 4.68 Å", "energy_meV_per_magnetic_atom": -12.1}, {"order": "spins opposed in all of the Cu–Cu pairs at 3.11 Å, none at 4.49 Å and all at 4.68 Å", "energy_meV_per_magnetic_atom": -10.8}, {"order": "parallel spins", "energy_meV_per_magnetic_atom": 0}]}, "structure": {"cell": {"a": 4.681, "b": 5.512, "c": 5.071, "beta": 95.15}, "sites": [["Cu", "2e", 0, 0.1639, 0.25], ["W", "2f", 0.5, 0.6854, 0.25], ["O", "4g", 0.2492, 0.1091, 0.8701], ["O", "4g", 0.2802, 0.3923, 0.4213]], "relaxed_in": "r²SCAN", "starting_structure": "a calculated one from the Materials Project"}, "ground_state": {"method": "r²SCAN", "program": "dft", "energy_above_hull_meV_per_atom": 16}, "notes_on_the_results": {"notes": ["By their coarse meshes of k-points, the list's energies can be several meV off.", "Another structure of this formula, a measured one (COD 2101692) in space group P-1, lies 11 meV per atom below the crystal.", "Spins are parallel out to 3.11 Å, and opposed in all of the Cu–Cu pairs at 4.49 Å and in none at 4.68 Å. The spins form (010) layers 1.8 to 3.7 Å apart, two up and two down.", "This is the lowest state found from 13 collinear starts. The list's distances and energies, per Cu, are from rougher runs with fewer k-points, on the structure relaxed from parallel spins. With the full k-points, and relaxed only where that promised a gain, this state lies 14.9 meV per Cu below parallel spins. The list leaves out further states, from −7.6 up.", "Without a U, the gap in r²SCAN of a compound with moments on an open d shell can be several times too narrow."]}}